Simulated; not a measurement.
{"subject": "Diffusion of one Zr adatom at an A step (with a square microfacet) of Ru(0001)", "series": ["Adatoms at an A step (with a square microfacet) of Ru(0001), in which the adatom changes", "Zr adatoms at an A step (with a square microfacet) of metals' close-packed faces, in which the substrate's metal changes"], "substrate": "The cell has Ru₁₀₈ and one adatom, in 8.07 × 19.12 Å at 90°, and is 24.5 Å high. It was cut from the hcp crystal (a = 2.691 Å in PBEsol, and r²SCAN+rVV10's c/a of 1.577), with close-packed rows along x, and its lowest 54 atoms are held. The slab is the vicinal (1 0 -1 8) face, whose straight steps have no kinks and lie only four or five rows apart. The clean slab was relaxed in each semilocal method, also from one random shake, which found nothing lower by over 0.02 eV. No other reconstruction was tried, whatever the real face does.", "method": {"PBEsol": "Plane-wave PAW in the DFT code, with a cutoff of 420 eV (the middle of a smooth one), 4 × 2 k-points shifted off Γ, Gaussian smearing of 0.15 eV extrapolated to zero, and a dipole correction. Sites and saddles were run without spin, unless a test of each found a lower magnetic state. Each site and saddle is converged to 0.03 eV/Å on DFT's own forces, and each saddle's DFT curvature along its path is negative or nearly zero, unless a doubt says otherwise. Forces had an SCF tolerance of 1e-6 eV an atom, which is looser than the default. Each energy had the default, and the program's search for lower electronic states. In a magnetic slab that search keeps the order of the slab's moments.", "r²SCAN+rVV10": "Converged in the same way at its own lattice constant (+0.2%), with a cutoff of 450 eV. Its points began at PBEsol's, and it had no search of its own for other sites or paths.", "RPBE": "Converged in the same way at its own lattice constant (+1.6%), with a cutoff of 420 eV. Its points began at PBEsol's, and it had no search of its own for other sites or paths.", "search": "The learned potential PET-MAD-S v1.6.0 and then PET-OMAD-S v1.0.0, corrected to this case's 37 PBEsol points, proposed the structures. From 17 unlike places it found 6 sites and traced 4 paths between sites, and 2 exchanges with one surface atom, of which DFT followed the lowest if it came within about 0.6 eV of the hops. Every energy here is DFT's, but which sites a saddle joins, and the stability of each point in other directions, rest on that corrected potential.", "left_out": "The energies have no zero-point or thermal part, and no spin–orbit coupling. The cell is neutral, and the surface has no defects but those named."}, "known_errors": ["Against 5 measured barriers along steps, r²SCAN+rVV10's median error is 35% (0.27 eV), and against 10 measured Ehrlich–Schwoebel barriers it is 0.15 eV (120% of their mean size), with 0.68 eV the worst. PBEsol's are 39% and 136%, and RPBE's 30% and 98%. Always guessing the median measured value would err by 18% and 0.05 eV (44%), so both miss our marks. It was noticed afterwards that one measured descent probably counts from a trap at the step's brink. Counted so, r²SCAN+rVV10's median error falls to 0.10 eV (85%), which still misses. Real steps have kinks, at which descent can be easier. On flat faces, mostly of metals, r²SCAN+rVV10's barriers have a median error of 26% against 87 measurements, which misses our mark of 20%.", "Against 26 measured adsorption energies of metal atoms, nearly all on metals, r²SCAN+rVV10's median error is 26% (0.53 eV; always guessing the measured median gives 15%), and it binds too strongly in 21. That misses our mark of 10%.", "A harder search from other starts, begun on another potential, was made for 7 random cases of this sort (1 slower one had not ended, and may do worse). It changed none of 27 barriers by over 0.03 eV, and 1 more had a value in only one of the searches. Rearranged structures are only met by chance, and it met one over 0.1 eV below the usual search's lowest in none of those cases.", "In 4 random cases at steps, one more layer with a finer k-mesh and more vacuum changed barriers by a mean of 0.02 eV (4% of their mean size) and at most 0.05 eV, and adsorption energies by a mean of 0.01 eV (1% or less of their mean size) and at most 0.01 eV. It changed one case's Ehrlich–Schwoebel barriers by more, from +0.09 to -0.06 eV by a hop, and from -0.07 to -0.16 by exchange. Wider terraces weren't tried. "], "meanings": "An adsorption energy is from the clean slab and the free atom, and is negative where the atom binds. The terrace's hop runs along the step, between the first and second rows behind the edge's own. A barrier for descending counts from the lowest site at the brink, or from the terrace's if the brink has none. An Ehrlich–Schwoebel barrier is the descent's saddle less that of the terrace's hop. In an exchange the adatom takes the place of an atom of the edge, and pushes it out to the step's foot. Exchange on the terrace and along the foot isn't covered, though on some (100) faces it is the terrace's easier move.", "doubts": ["Some of these results are doubtful; see the notes after them."], "energies_eV": {"barrier for hopping on the terrace": {"PBEsol": 0.321, "RPBE": 0.305}, "barrier for hopping along the step's foot": {"PBEsol": 0.569, "r²SCAN+rVV10": 0.561, "RPBE": 0.535}, "barrier for descending by a hop": {"PBEsol": 0.701, "r²SCAN+rVV10": 0.665, "RPBE": 0.627}, "barrier for descending by exchange": {"PBEsol": 0.431, "r²SCAN+rVV10": 0.362, "RPBE": 0.353}, "adsorption energy at the step's foot": {"PBEsol": -8.738, "r²SCAN+rVV10": -8.011, "RPBE": -7.36}}, "agreement_between_methods": ["The barrier for hopping along the step's foot spans 0.034 eV among these 3 methods, or 6% of their mean size.", "The adsorption energy at the step's foot spans 1.378 eV among these 3 methods, or 17% of their mean size.", "Of descent by a hop and descent by exchange, descent by exchange is lower in PBEsol, r²SCAN+rVV10 and RPBE.", "They agree on the sign of each energy that more than one of them gives."], "rates_per_second": {"about": "At 25, 100, 250 and 400 °C, for crossing one copy of that saddle from the site that its barrier counts from, by transition-state theory with no tunnelling or recrossing. Every method takes PBEsol's prefactors, which treat the adatom alone, on a held slab, as a quantum harmonic oscillator. The prefactors haven't been checked against measurements, and an error of 0.1 eV in a barrier changes a rate 49-fold at 25 °C and 5.6-fold at 400 °C.", "hopping on the terrace": {"prefactor": "2.4e12, 2.4e12, 2.4e12, 2.4e12 (from vibrations of 2.5, 2.7 and 6.9 THz at the site, and 2.9 and 6.7 THz across the saddle)", "PBEsol": "9.0e6, 1.1e8, 1.9e9, 9.4e9", "r²SCAN+rVV10": "8.0e6, 1.0e8, 1.8e9, 8.9e9", "RPBE": "1.7e7, 1.8e8, 2.7e9, 1.2e10", "fastest_over_slowest": "2.1, 1.8, 1.5, 1.4"}, "hopping along the step's foot": {"prefactor": "2.9e12, 2.9e12, 2.9e12, 2.9e12 (from vibrations of 2.3, 3.0 and 5.9 THz at the site, and 2.2 and 6.2 THz across the saddle)", "PBEsol": "6.9e2, 5.9e4, 9.4e6, 1.6e8", "r²SCAN+rVV10": "9.5e2, 7.6e4, 1.1e7, 1.8e8", "RPBE": "2.6e3, 1.7e5, 2.0e7, 2.8e8", "fastest_over_slowest": "3.8, 2.9, 2.1, 1.8"}, "descending by a hop": {"prefactor": "2.0e12, 2.0e12, 2.0e12, 2.0e12 (from vibrations of 2.1, 2.7 and 6.7 THz at the site, and 2.9 and 6.4 THz across the saddle)", "PBEsol": "2.9e0, 6.9e2, 3.6e5, 1.1e7", "r²SCAN+rVV10": "1.2e1, 2.1e3, 8.0e5, 2.1e7", "RPBE": "5.1e1, 6.9e3, 1.8e6, 4.1e7", "fastest_over_slowest": "18, 10, 5.2, 3.6"}, "descending by exchange": {"prefactor": "2.4e12, 2.4e12, 2.4e12, 2.4e12 (assumed to be that for hopping on the terrace, so these rates may be tenfold off or more)", "PBEsol": "1.2e5, 3.6e6, 1.7e8, 1.4e9", "r²SCAN+rVV10": "1.8e6, 3.1e7, 7.7e8, 4.6e9", "RPBE": "2.6e6, 4.1e7, 9.5e8, 5.4e9", "fastest_over_slowest": "21, 11, 5.6, 3.8"}}, "sites_and_saddles_in_PBEsol": {"terrace site": {"nearest_neighbours_A": "1 Ru at 2.47, 2 Ru at 2.50", "distance_beyond_the_edge's_row_A": -3.01, "height_over_the_edge's_row_A": 1.95, "most_displaced_atom_of_the_slab": "Ru, by 0.09 Å", "adatom's_Bader_charge_e": 1.1, "adatom's_Hirshfeld_moment_muB": 0.0, "change_in_the_work_function_eV": -0.63}, "saddle on the terrace": {"energy_over_the_terrace_site_eV": 0.321, "nearest_neighbours_A": "2 Ru at 2.42, 1 Ru at 2.72", "distance_beyond_the_edge's_row_A": -3.55, "height_over_the_edge's_row_A": 1.97, "most_displaced_atom_of_the_slab": "Ru, by 0.09 Å", "adatom's_Bader_charge_e": 1.11, "adatom's_Hirshfeld_moment_muB": 0.0, "change_in_the_work_function_eV": -0.62, "adatom's_rough_share_of_the_motion_along_the_path": 0.96, "atoms_around_the_adatom_A": "Zr 0.00 0.00 0.00; Ru -0.37 1.82 -1.56; Ru 1.06 -0.63 -2.09; Ru -1.69 -0.58 -2.04; Ru 2.36 1.74 -1.56; Ru -0.33 -2.82 -2.60; Ru -3.04 1.75 -1.58; Ru 1.01 1.43 -3.79"}, "site at the brink": {"energy_over_the_terrace_site_eV": 0.468, "nearest_neighbours_A": "1 Ru at 2.43, 2 Ru at 2.50", "distance_beyond_the_edge's_row_A": -0.74, "height_over_the_edge's_row_A": 1.92, "most_displaced_atom_of_the_slab": "Ru, by 0.13 Å", "adatom's_Bader_charge_e": 1.04, "adatom's_Hirshfeld_moment_muB": 0.0, "change_in_the_work_function_eV": -0.61, "atoms_around_the_adatom_A": "Zr 0.00 0.00 0.00; Ru 0.00 -1.11 -2.16; Ru -1.41 1.24 -1.65; Ru 1.41 1.24 -1.65; Ru -2.70 -1.00 -2.15; Ru 2.70 -1.00 -2.15; Ru 0.00 0.97 -3.79"}, "saddle of the descent by a hop": {"energy_over_the_terrace_site_eV": 1.169, "nearest_neighbours_A": "2 Ru at 2.33", "distance_beyond_the_edge's_row_A": 0.79, "height_over_the_edge's_row_A": 1.72, "most_displaced_atom_of_the_slab": "Ru, by 0.06 Å", "adatom's_Bader_charge_e": 0.99, "adatom's_Hirshfeld_moment_muB": 0.0, "change_in_the_work_function_eV": -0.69, "adatom's_rough_share_of_the_motion_along_the_path": 0.96, "atoms_around_the_adatom_A": "Zr 0.00 0.00 0.00; Ru -1.40 -0.38 -1.82; Ru 1.40 -0.38 -1.82; Ru 0.00 -2.54 -2.29; Ru 0.00 -0.58 -3.98; Ru -1.34 1.75 -3.43; Ru 1.35 1.75 -3.43"}, "saddle of the descent by exchange": {"energy_over_the_terrace_site_eV": 0.899, "nearest_neighbours_A": "1 Ru at 2.32, 1 Ru at 2.50, 1 Ru at 2.66", "distance_beyond_the_edge's_row_A": -0.65, "height_over_the_edge's_row_A": 1.41, "most_displaced_atom_of_the_slab": "Ru, by 1.23 Å, with its neighbours 1 Zr at 2.32, 1 Ru at 2.40, 1 Ru at 2.46 Å", "adatom's_Bader_charge_e": 1.11, "adatom's_Hirshfeld_moment_muB": 0.0, "change_in_the_work_function_eV": -0.49, "adatom's_rough_share_of_the_motion_along_the_path": 0.22}, "site at the step's foot": {"nearest_neighbours_A": "2 Ru at 2.58, 1 Ru at 2.65, 2 Ru at 2.78", "distance_beyond_the_edge's_row_A": 2.43, "height_over_the_edge's_row_A": 0.05, "most_displaced_atom_of_the_slab": "Ru, by 0.09 Å", "adatom's_Bader_charge_e": 1.23, "adatom's_Hirshfeld_moment_muB": 0.0, "change_in_the_work_function_eV": -0.34, "atoms_around_the_adatom_A": "Zr 0.00 0.00 0.00; Ru -1.38 -0.28 -2.16; Ru 1.39 -0.28 -2.16; Ru 0.00 2.05 -1.68; Ru -1.34 -2.38 -0.56; Ru 1.34 -2.38 -0.56; Ru 0.00 -2.56 -2.68; Ru -2.69 1.98 -1.72; Ru 2.69 1.98 -1.72; Ru 0.00 0.95 -4.07"}, "saddle along the step's foot": {"energy_over_the_terrace_site_eV": -0.601, "nearest_neighbours_A": "1 Ru at 2.39, 1 Ru at 2.69, 2 Ru at 2.78", "distance_beyond_the_edge's_row_A": 2.71, "height_over_the_edge's_row_A": 0.03, "most_displaced_atom_of_the_slab": "Ru, by 0.12 Å", "adatom's_Bader_charge_e": 1.23, "adatom's_Hirshfeld_moment_muB": 0.0, "change_in_the_work_function_eV": -0.36, "adatom's_rough_share_of_the_motion_along_the_path": 0.96, "atoms_around_the_adatom_A": "Zr 0.00 0.00 0.00; Ru 0.00 -0.58 -2.32; Ru 0.00 -2.61 -0.61; Ru -1.36 1.72 -1.71; Ru 1.36 1.72 -1.71; Ru -2.69 -0.52 -2.18; Ru 2.69 -0.52 -2.18; Ru -2.68 -2.62 -0.62; Ru 2.68 -2.62 -0.62; Ru -1.34 -2.83 -2.75; Ru 1.34 -2.83 -2.75"}}, "clean_surface": {"work_function_eV": {"PBEsol": 4.84, "r²SCAN+rVV10": 4.81, "RPBE": 4.54}, "largest_Hirshfeld_moment_of_an_atom_muB": {"PBEsol": 0.0, "r²SCAN+rVV10": 1.0, "RPBE": 0.0}}, "free_atom": {"moment_muB": {"PBEsol": 4.0, "r²SCAN+rVV10": 4.0, "RPBE": 2.0}, "note": "Each is that method's lowest state, while the real atom has 2 unpaired electrons (by ASE's table)."}, "notes_on_the_results": {"doubts": ["The clean slab is magnetic in r²SCAN+rVV10 (up to 1.00 μB on an atom), but not in PBEsol and RPBE. That magnetism may be an error of the functional, which its values then carry."]}, "run_times": ["r²SCAN+rVV10 relaxation of a bulk metal in the DFT code (2 atoms): 12 s on 8 vCPUs (AMD EPYC).", "r²SCAN+rVV10 relaxation of a clean slab (108 atoms): 6,406 s on 16 vCPUs (AMD EPYC).", "PBEsol relaxation of a bulk metal in the DFT code (2 atoms): 8 s on 8 vCPUs (AMD EPYC).", "PBEsol relaxation of a clean slab, 2 runs (108 atoms): 129 to 625 s each on 16 vCPUs (AMD EPYC).", "search for sites and paths on the learned potential PET-MAD-S v1.6.0 (109 atoms): 302 s on 8 vCPUs (Intel Xeon).", "PBEsol single points that steer the search in the DFT code, 6 runs (109 atoms): 441 to 600 s each on 16 vCPUs (AMD EPYC 9755, Intel Xeon 6975P-C).", "search for sites and paths on the learned potential PET-OMAD-S v1.0.0, corrected to the DFT points so far, 3 runs (109 atoms): 142 to 421 s each on 8 vCPUs (AMD EPYC, Intel Xeon).", "PBEsol points that settle a minimum, and its search for lower states, in the DFT code, 4 runs (109 atoms): 610 to 2,458 s each on 16 vCPUs (AMD EPYC, Intel Xeon).", "PBEsol points that settle a saddle, and its search for lower states, in the DFT code, 4 runs (109 atoms): 592 to 1,947 s each on 16 vCPUs (AMD EPYC, Intel Xeon).", "PBEsol single point of a clean slab, with the search for lower states, in the DFT code (108 atoms): 435 s on 16 vCPUs (AMD EPYC).", "PBEsol states of a free atom in the DFT code (1 atoms): 100 s on 8 vCPUs (AMD EPYC).", "PBEsol single points for the adatom's vibrations in the DFT code, 6 runs (109 atoms): 391 to 748 s each on 16 vCPUs (AMD EPYC, AMD EPYC 9755, Intel Xeon 6975P-C).", "r²SCAN+rVV10 single point of a clean slab, with the search for lower states, in the DFT code (108 atoms): 4,851 s on 16 vCPUs (AMD EPYC).", "r²SCAN+rVV10 states of a free atom in the DFT code (1 atoms): 291 s on 8 vCPUs (AMD EPYC).", "r²SCAN+rVV10 points that settle a minimum, and its search for lower states, in the DFT code, 3 runs (109 atoms): 3,477 to 8,925 s each on 32 vCPUs (AMD EPYC, Intel Xeon).", "r²SCAN+rVV10 points that settle a saddle, and its search for lower states, in the DFT code, 4 runs (109 atoms): 3,896 to 9,745 s each on 32 vCPUs (AMD EPYC, Intel Xeon).", "RPBE relaxation of a bulk metal in the DFT code (2 atoms): 8 s on 8 vCPUs (AMD EPYC).", "RPBE relaxation of a clean slab, 2 runs (108 atoms): 229 to 538 s each on 16 vCPUs (AMD EPYC).", "RPBE single point of a clean slab, with the search for lower states, in the DFT code (108 atoms): 675 s on 16 vCPUs (AMD EPYC).", "RPBE states of a free atom in the DFT code (1 atoms): 22 s on 8 vCPUs (AMD EPYC).", "RPBE points that settle a minimum, and its search for lower states, in the DFT code, 3 runs (109 atoms): 1,219 to 2,268 s each on 16 vCPUs (Intel Xeon).", "RPBE points that settle a saddle, and its search for lower states, in the DFT code, 4 runs (109 atoms): 809 to 2,301 s each on 16 vCPUs (AMD EPYC, Intel Xeon)."]}